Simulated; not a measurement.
{"what": "the F 1s, C 1s and O 1s XPS lines at a defect", "defect": "a dangling bond on C, backed by three Si", "passivant": "F", "place": "0.9 Å into the 4H-SiC from interface 2, the C face, (000-1), of 4H-SiC under SiO₂", "stack": "SiO₂ on the polar faces of 4H-SiC", "series": ["XPS lines: F on the dangling bonds in a stack of SiO₂ on the polar faces of 4H-SiC"], "model": "The clean cell has 282 atoms and is 11.1 × 11.1 Å in the plane. It repeats 15 Å of 4H-SiC and 11 Å of amorphous SiO₂, with no vacuum. In the plane the 4H-SiC has r²SCAN's lattice constant (a = 3.078 Å). The film is one small, fully bonded network of about 2.2 g/cm³, which stands in for the glass. Interface 1 has 11 Si–O bonds to the film, with one C adatom on three Si. Interface 2 has eight C–Si and three C–O bonds to the film. The cell is one of 48 networks that were annealed by switching bonds under a model of springs, with eight H atoms on chosen sorts of site. The learned potential PET-MAD relaxed the lowest, and r²SCAN chose among eight for a low energy, a clean gap, a small field in the channel and a usual density. The cell was aged until 47 anneals and pushes with PET-MAD proposed nothing that r²SCAN put 0.01 eV lower. r²SCAN then relaxed its atoms and its period. A real interface has many local structures, and this is only one.", "method": "XPS binding energies by ΔSCF in VASP 6.6.1, with plane waves to 420 eV and PAW potentials, in the screened hybrid HSE06, the meta-GGA r²SCAN and the GGA PBEsol, each self-consistent. A binding energy is the total energy with one core electron taken from one atom, less the ground state's, with the atoms held. The valence electrons relax about the hole. The hole is spherical and has no spin, and the other core electrons are frozen, so there are no multiplets, spin–orbit splittings, satellites or widths. The structures were relaxed beforehand in our DFT code's HSE06. The runs have the one k-point (¼, ¼, ¼). The electron leaves the cell, and the hole's periodic images are removed by this study's own solution of Komsa and Pasquarello's model, with the layers' calculated optical permittivities. That leaves a lone hole at its nearest interface, with the thick layer on each side going on for ever, and with any layer of under 8.5 Å between them as it is. No layer has free carriers. The defect has the lowest form that a search found near its site, from starts that were built by rule or proposed by learned potentials. It's named as it was built, and its bonds show what it became. Only a few of the added and near atoms have a hole. Most near ones were picked for a bond to an added atom or for the largest change of their potential in our DFT code, so they aren't typical. Each charge has the spin that a search for lower electronic states found in our DFT code, and keeps it with the hole. Of the charges that stayed at the defect, those given are up to three that HSE06 has lowest as the Fermi level crosses the gap of 4H-SiC, with the one at its top, and the neutral one of a bare O vacancy. None under −4 was tried, and those over +4 only for some impurities and added protons. The defect's own images are removed by that model too, with static permittivities, and its cell is lined up with the clean stack at the far atoms. The PAW files are C, F, H, O and Si_GW. VASP's warning from BRMIX comes once, as a charged cell's run starts from neutral atoms' densities, and is harmless there. Where mixing didn't settle, a run went on by direct minimisation, and any error from FEXCP is that first try's.", "known_errors": "Against measurements, this study's HSE06 values (r²SCAN's at metals) were off on average by 0.32 eV (28.4%) in 55 shifts of atoms at interfaces or defects (with the right sign in 50 of the 51 of 0.3 eV or more), 0.33 eV (12.1%) in 16 shifts between layers (with the right sign in 16 of the 16 of 0.3 eV or more) and 0.42 eV (42% of a typical shift of 1 eV) in 38 lines counted from another element's or from a metal's Fermi level. Our marks are 25% with nine right signs in ten for each of the first two groups, and 0.5 eV for the third. By those, the first misses. Without GeO₂'s values, whose miss led us to change Ge's PAW file, the first group was 0.29 eV (26.6%) off, and the first misses. 49 more measured values have no calculated one. A measured peak's assignment to a bonding is itself often inferred, and some were measured on another shell, as Ga's and Ge's 3d. Of the shifts in the first two groups, O's 12 were 0.50 eV (32.1%) off. As a test of the frozen core, HSE06's shifts between gas molecules were set against all-electron ΔSCF in PySCF: F 1s was, on average over 9 shifts, 0.05 eV (3%) off, mostly too large; C 1s was, on average over 6 shifts, 0.09 eV (2%) off, mostly too large; O 1s was, on average over 15 shifts, 0.02 eV (1%) off. In r²SCAN, a cell of twice the area moved six shifts in three clean stacks by up to 0.04 eV (4% of a shift of 1 eV), and a 4 × 4 mesh of k-points by up to 0.01. A shift between two layers includes this model's interface dipole. Its error can only be judged from the band offsets, which have the functional's own error too. In our DFT code's HSE06 its barrier for holes from 4H-SiC into amorphous SiO₂, at its (0001) face, is 0.64 eV (23%) under the median of 4 laboratories' measurements, which span 1.1 eV. Over this study's defects the size checks average 0.02, 0.03 and 0.07 eV at charges 0, ±1 and ±2 (about 9, 3 and 6% of the initial-state changes), though far-reaching forms have none. At ±3 and ±4, where few have one, the correction for the defect's images averages 0.4 eV (25%). No higher charge has one, so those are the least sure. ", "conventions": "A shift is positive where the binding energy is higher, and counts from a layer's mean line in the clean stack: C 1s from that of the 4H-SiC and O 1s from that of the amorphous SiO₂. A mean line is that of the layer's regular inner atoms, with their mean initial state and the mean screening of up to three of them. A shift's initial-state part is that of the core's Kohn–Sham level in the ground state, and its final-state part is the rest, which comes from how the hole is screened. Each binding energy is calculated as a difference from the same line in a gas, and put on an absolute scale by the measured F 1s at 694.23 eV in HF (as given in Huang, J. Chem. Theory Comput., 20, 7990, 2024), C 1s at 290.91 eV in CH₄ (as given in Huang, J. Chem. Theory Comput., 20, 7990, 2024) and O 1s at 539.9 eV in H₂O (as given in Huang, J. Chem. Theory Comput., 20, 7990, 2024). A shift uses no measured value. The valence edge of 4H-SiC is its bulk's, at the layer's middle in the clean stack, in each functional's own bands, and a crystal's includes spin–orbit coupling. Its distance from this cell's last filled level is our DFT code's, with r²SCAN's for PBEsol. A measurement from the Fermi level is higher by that level's height over the edge. An IAO charge is an atom's charge in our DFT code's intrinsic atomic orbitals, in HSE06, without the hole. Atoms keep their numbers in the clean stack. A depth counts from the plane that divides two layers, which an interface's own atoms can lie on either side of. Interface 1 is the Si face, (0001), of 4H-SiC under SiO₂. Interface 2 is the C face, (000-1), of 4H-SiC under SiO₂. Added atoms follow the last. A change is an atom's binding energy with the defect, less its own in the clean stack. Places in Å count from the defect's centre, with z across the layers.", "mean_lines_of_the_clean_stack": [{"line": "C 1s", "layer": "4H-SiC", "inner_atoms": 60, "of_which_a_hole_counts_in_the_mean": 1, "shift_eV": "the zero", "C 1s binding energy from the valence edge of 4H-SiC, eV": {"HSE06": 281.51, "r²SCAN": 281.81, "PBEsol": 282.26}, "standard_deviation_of_their_initial_state_shifts_in_PBEsol_eV": 0.1, "slope_of_the_layer's_initial_state_shifts_along_z_in_PBEsol_eV_per_nm": -0.16, "part of the line that is screening by the other layers, in the continuum model, eV": 0.04}, {"line": "O 1s", "layer": "amorphous SiO₂", "inner_atoms": 29, "of_which_a_hole_counts_in_the_mean": 3, "shift_eV": "the zero", "O 1s binding energy from the valence edge of 4H-SiC, eV": {"HSE06": 530.75, "r²SCAN": 531.24, "PBEsol": 531.48}, "standard_deviation_of_their_initial_state_shifts_in_PBEsol_eV": 0.14, "slope_of_the_layer's_initial_state_shifts_along_z_in_PBEsol_eV_per_nm": 0.25, "part of the line that is screening by the other layers, in the continuum model, eV": -0.17}], "the_same_atoms_in_the_clean_stack": [{"atom": "C12", "place": "0.8 Å into the 4H-SiC from interface 2", "bonds_angstrom": {"H186": 1.093, "Si27": 1.859, "Si26": 1.867, "Si29": 1.868}, "iao_charge": -1.0, "C 1s shift, eV": {"HSE06": 0.13, "r²SCAN": 0.16, "PBEsol": 0.09}, "parts_of_PBEsol's_shift_eV": {"initial_state": -0.29, "final_state": 0.38}}, {"atom": "O237", "place": "1.6 Å into the amorphous SiO₂ from interface 2", "bonds_angstrom": {"Si206": 1.598, "Si209": 1.612}, "bond_angles_degrees": [131], "iao_charge": -0.91, "O 1s shift, eV": {"HSE06": -0.5, "r²SCAN": -0.5, "PBEsol": -0.49}, "parts_of_PBEsol's_shift_eV": {"initial_state": -0.02, "final_state": -0.47}}], "with_the_defect": [{"charge": "0", "net_spin_moment_mu_B": 0, "Fermi levels at which our DFT code's HSE06 has it lowest of the charges that stayed at the defect, in eV over the valence edge of 4H-SiC where that layer comes nearest, in a gap of 3.13 eV": [0.0, 3.13], "place": "0.2 Å into the 4H-SiC from interface 2", "new_bonds_angstrom": {"C12–F283": 1.42}, "atoms_with_a_hole": [{"atom": "F283", "which": "added", "place": "0.5 Å into the amorphous SiO₂ from interface 2", "bonds_angstrom": {"C12": 1.423}, "iao_charge": -0.31, "F 1s binding energy from the valence edge of 4H-SiC, eV": {"HSE06": 684.18, "r²SCAN": 684.67, "PBEsol": 684.91}}, {"atom": "C12", "which": "bonded to the added F", "place": "0.9 Å into the 4H-SiC from interface 2", "bonds_angstrom": {"F283": 1.423, "Si27": 1.87, "Si29": 1.89, "Si26": 1.89}, "iao_charge": -0.51, "C 1s shift, eV": {"HSE06": 2.11, "r²SCAN": 2.09, "PBEsol": 1.99}, "parts_of_PBEsol's_shift_eV": {"initial_state": 1.61, "final_state": 0.38}, "change_eV": {"HSE06": 1.98, "r²SCAN": 1.93, "PBEsol": 1.9}, "parts_of_PBEsol's_change_eV": {"initial_state": 1.91, "final_state": -0.01}}, {"atom": "O237", "which": "3.0 Å from the defect's centre", "place": "1.8 Å into the amorphous SiO₂ from interface 2", "bonds_angstrom": {"Si206": 1.592, "Si209": 1.604}, "bond_angles_degrees": [133], "iao_charge": -0.9, "O 1s shift, eV": {"HSE06": -0.71, "r²SCAN": -0.71, "PBEsol": -0.68}, "parts_of_PBEsol's_shift_eV": {"initial_state": -0.27, "final_state": -0.41}, "change_eV": {"HSE06": -0.21, "r²SCAN": -0.21, "PBEsol": -0.2}, "parts_of_PBEsol's_change_eV": {"initial_state": -0.25, "final_state": 0.05}}], "near_atoms_angstrom": {"F283": [-0.11, 0.05, -0.7], "C12": [0.11, -0.05, 0.7], "Si27": [-1.17, 1.19, 1.27], "Si26": [-0.33, -1.82, 1.2], "Si29": [1.88, 0.45, 1.14], "O233": [1.98, 0.23, -1.94], "C5": [-0.66, 2.83, 0.51], "O237": [-2.22, -0.49, -1.93], "C11": [-2.85, 0.67, 0.6], "O228": [-0.49, -2.37, -1.88], "Si209": [-1.99, -1.99, -1.39], "Si213": [-0.65, 2.75, -1.4], "Si206": [-2.86, 0.8, -1.26], "O263": [0.51, 2.21, -2.36], "O266": [-2.08, 2.1, -1.8], "C42": [-1.16, 1.16, 3.13], "Si210": [1.31, 1.06, -3.13], "C41": [-0.31, -1.81, 3.08], "C44": [1.84, 0.43, 3.05]}, "PBEsol's initial-state changes of the near atoms' lines, with no hole, eV": {"C12 1s": 1.91, "Si27 2p": 0.0, "Si26 2p": 0.04, "Si29 2p": 0.04, "O233 1s": -0.26, "C5 1s": 0.05, "O237 1s": -0.25, "C11 1s": 0.1, "O228 1s": -0.05, "Si209 2p": -0.08, "Si213 2p": -0.02, "Si206 2p": -0.09, "O263 1s": -0.17, "O266 1s": -0.12, "C42 1s": 0.02, "Si210 2p": -0.19, "C41 1s": 0.08, "C44 1s": 0.1}}], "agreement_of_the_functionals_on_the_changes": {"margin": 0.1, "all methods": {"on_each_atom's_sign": {"agree": 2, "disagree": 0}, "on_each_pair's_order": {"agree": 1, "disagree": 0}}, "r²SCAN against HSE06": {"on_each_atom's_sign": {"agree": 2, "disagree": 0}, "on_each_pair's_order": {"agree": 1, "disagree": 0}, "mean_difference": -0.025, "mean_absolute_difference_as_percent_of_the_mean_size": 2.3, "mean_absolute_difference_in_changes_between_atoms_as_percent_of_their_mean_size": 2.3}, "PBEsol against HSE06": {"on_each_atom's_sign": {"agree": 2, "disagree": 0}, "on_each_pair's_order": {"agree": 1, "disagree": 0}, "mean_difference": -0.035, "mean_absolute_difference_as_percent_of_the_mean_size": 4.1, "mean_absolute_difference_in_changes_between_atoms_as_percent_of_their_mean_size": 4.1}}, "median minutes for one hole on 32 CPUs, with each functional starting from the last one's orbitals": {"PBEsol": 2.9, "r²SCAN": 3.6, "HSE06": 18.4}, "run_times": ["single points of the ground state in VASP, in PBEsol, then r²SCAN, then HSE06, 2 runs (282 atoms): 1,246 to 2,935 s each on 32 vCPUs (Intel Xeon).", "single points with a core hole in VASP, in PBEsol, then r²SCAN, then HSE06, 9 runs (282 atoms): 1,084 to 1,933 s each on 32 vCPUs (AMD EPYC, Intel Xeon)."]}